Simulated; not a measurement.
{"formula": "SnSe", "space_group": "Cmcm", "property": "point defect", "of": {"defect": "In on Sn's site"}, "method": {"name": "HSE06 supercell at one k-point, with the atoms held where r²SCAN+rVV10 left them after a search in PBEsol, and corrected for its size", "program": "VASP 6.6.1, with our DFT code for the band gap and the permittivities, and pydefect 0.10.1 for the correction", "known_error": "Twenty donors' levels were 0.13 eV from measured ones on average, but the eight deeper than 0.1 eV were 0.3 off and the worst 1.2."}, "notes": ["Charges from +1 to −1 were calculated, in a supercell of 48 atoms whose images lie 11.8 Å apart. There, at one mean-value k-point, away from Γ, VASP relaxed nine defect structures with PBEsol, and then, with r²SCAN+rVV10, the best at each charge that the defect held. A relaxation stops, often at its first step in the second functional, once it is predicted to gain under 4 meV more in the first or 8 meV in the second, and that gain is counted. One that runs out of steps may have up to 50 meV left. The size correction (after Kumagai and Oba) uses a static permittivity taken as 21 to over 200 by axis. In our DFT code's perturbation theory with r²SCAN a polar vibration is imaginary, at 68i cm⁻¹, so the crystal has no static permittivity of its own, and that vibration is taken as real and very soft.", "Only the nearest neighbours are listed, so longer bonds may be left out.", "The remaining notes are on the crystal's structure and ground state.", "A real form can lie above another if it is made at high pressure or temperature. DFT can also misrank two forms, as r²SCAN puts rutile above anatase, and hcp Co above bcc."], "caution": "Some of these results are doubtful; see the notes after them.", "structure": {"cell": {"a": 4.249, "b": 11.787, "c": 4.224}, "sites": [["Sn", "4c", 0, 0.1252, 0.25], ["Se", "4c", 0, 0.3547, 0.25]], "relaxed_in": "r²SCAN+rVV10", "starting_structure": "a measured one from the Crystallography Open Database"}, "values": {"host_band_gap_eV": 0.48}, "ground_state": {"method": "r²SCAN+rVV10", "program": "our DFT code", "energy_above_hull_meV_per_atom": 20, "magnetic_order": "none"}, "notes_on_the_results": {"notes": ["By its imaginary polar vibration the perfect crystal would distort at 0 K, and these numbers are for the undistorted form.", "VASP then ran HSE06 on three of the defect's structures and on the perfect cell, with the atoms held. Those are the states that were stable in r²SCAN or might become so, and the hybrid hasn't tested any other charge. The valence-band top is the perfect cell's highest level, moved by r²SCAN's step from its k-point to the true top, and the gap of 0.5 eV is HSE06's by our DFT code. These values leave out spin–orbit coupling, which narrows the ground state's gap by 0.03 eV.", "A carrier is widely spread in the hybrid. In so small a cell its exchange with itself and the size correction then make its level too deep, so that isn't settled. In our tests such acceptors came out 0.15 to 0.35 eV deeper than measured.", "As the Fermi level rises through the gap, the defect's charge goes from 0 to −1. (0/−1) isn't settled, and came out 0.08 eV above the valence-band top and 0.40 eV below the conduction-band bottom. No positive state was found to be stable in the gap (though the crossing (+1/0) lies only 0.06 eV inside the valence band).", "Counting from the valence-band top, the study from r²SCAN+rVV10's energies, in the same gap, has (0/−1) shallow, under 0.01 eV from the valence-band top by a hydrogen-like model.", "At a charge of −1, it has 6 Se at 2.92 to 3.45 Å and 2 Sn at 3.32 Å, where Sn had 5 Se at 2.70 to 3.01 Å. At a charge of 0, with one unpaired electron and 41% of the atoms' spin on one In and one Se, it has 5 Se at 2.80 to 3.37 Å and 2 Sn at 3.38 Å, where Sn had 5 Se at 2.70 to 3.01 Å.", "At a charge of 0 a carrier has a wide orbital, which in so small a cell gains up to 0.10 eV too much by exchange with itself, so it may be bound that much less.", "The remaining notes are on the crystal's structure and ground state.", "The crystal lies 20 meV per atom above another structure of this formula, one from the Materials Project in space group Pnma.", "In r²SCAN+rVV10, a gap as narrow as this crystal's is often half the real one, or less."]}, "run_times": {"this_property": ["Our DFT code, r²SCAN single point, 2 runs (4 atoms): 4 s (120 k-points) and 7 s (420 k-points) on 4 vCPUs (AMD EPYC).", "Our DFT code, r²SCAN single point with band energies, 4 runs (4 atoms): from 5 s (192 k-points, bands at 4 k-points) to 7 s (216 k-points, bands at 24 k-points) on 4 vCPUs, summing to 26 s.", "Our DFT code, HSE06 single point with band energies (4 atoms, 189 k-points, bands at 10 k-points): 85 s on 16 vCPUs (Intel Xeon).", "Our DFT code, r²SCAN DFPT Γ-point phonons, permittivity and Born charges with their ground state (4 atoms, 420 k-points, 990-point k-mesh for the density and further k-points of its own for the field's response): 53 s on 16 vCPUs (AMD EPYC).", "pydefect, finite-size charge corrections, 11 runs: 2 to 4 s each on 4 vCPUs (AMD EPYC), summing to 33 s.", "Its runs, timed or not, include those on the perfect crystal, and the semilocal search for the defect's structures."]}}